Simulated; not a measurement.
{"formula": "CsZn2UCl8", "space_group": "R-3", "property": "effective masses", "method": {"name": "r²SCAN+U without spin–orbit coupling or phonons, as the bare bands' conductivity masses, averaged over each edge's carriers at 300 K", "program": "The DFT code and BoltzTraP2 26.3.1"}, "notes": ["A carrier's mass is the harmonic mean over directions.", "The distance to the next band is the least at one k-point, among the states within 0.1 eV of the edge.", "A density-of-states mass is that of one band with both spins which would hold as many carriers.", "The moments are held in their order, which a real crystal may have lost at 300 K. Another order, even of nearly the same energy, can halve or double a heavy mass.", "Values are capped at 50 mₑ. A heavier mass is only rough, and the interpolation's noise can make it far too light.", "These masses can depend strongly on the U, and with the same U two codes differed by a quarter in one of our tests. Real carriers in such a crystal may hop as small polarons, which are left out.", "In reality an actinide's 5f bands are much changed by spin–orbit coupling and by correlation, which are left out, so the figures for any edge that is made of them are only a rough guide.", "Coordinates of k are in the reciprocal axes of the conventional cell.", "The remaining notes are on the crystal's structure and ground state.", "The ground state's moments on uranium are the spins alone, without the orbital moments that spin–orbit coupling brings. The real moments on uranium, and their order, may be quite different, or they may vanish.", "In our tests on UO₂, CeO₂ and CeF₃, the gap in r²SCAN+U was about 1 to 3 eV too narrow (against the measured gaps in Chen and Kaltsoyannis, J. Phys. Chem. C 126, 11426, 2022; Lukens et al., Chemical Science, 2023; and Itoh et al., Journal of Luminescence, 2009).", "With spin–orbit coupling a gap in r²SCAN+U is usually too narrow, so it needn't be nearer the real one than the gap without.", "r²SCAN+U can choose the wrong magnetic order, or give one to a crystal that really has none."], "caution": "Some of these results are doubtful; see the notes after them.", "structure": {"cell": {"a": 6.528, "c": 28.701}, "sites": [["Cs", "3a", 0, 0, 0], ["Zn", "6c", 0, 0, 0.2533], ["U", "3b", 0, 0, 0.5], ["Cl", "6c", 0, 0, 0.3294], ["Cl", "18f", -0.0007, 0.3464, 0.4435]], "relaxed_in": "r²SCAN+U (U = 1 eV on uranium)", "starting_structure": "a calculated one from the Alexandria database"}, "values": {"electron_mass_mₑ": 2.4, "electron_masses_by_direction_mₑ": {"in the ab plane": 1.7, "along c": 23}, "electron_density_of_states_mass_mₑ": 3.8, "effective_density_of_conduction_states_at_300_K_per_cm3": 1.9e+20, "conduction_bottom_at": "zone-boundary point k = (0, 0.5, 1)", "distance_to_the_next_conduction_band_of_its_spin_eV": 0.03, "distance_to_the_conduction_bottom_of_the_other_spin_eV": 0.44, "hole_mass_mₑ": "over 50", "hole_masses_by_direction_mₑ": {"in the ab plane": "over 50", "along c": "over 50"}, "hole_density_of_states_mass_mₑ": 29, "effective_density_of_valence_states_at_300_K_per_cm3": 4e+21, "valence_top_at": "zone-boundary point k = (0, 0.5, 1)", "distance_to_the_next_valence_band_of_its_spin_eV": 0.0, "distance_to_the_valence_top_of_the_other_spin_eV": 2.02}, "ground_state": {"method": "r²SCAN+U", "program": "dft", "energy_above_hull_meV_per_atom": 40, "magnetic_order": "ferromagnetic", "kind_of_order_is_decided_in_this_method": false}, "notes_on_the_results": {"notes": ["Holes, whose edge lies at the zone-boundary point k = (0, 0.5, 1): 130 mₑ in the ab plane and 2800 along c, with a harmonic mean of 190. Their density-of-states mass, that of one band with both spins which would hold as many carriers as all their valleys do, is 29.3 mₑ. At the edge's own wavevector, the next band of its spin lies 0.02 eV lower. Among the states within 0.1 eV of the edge, that vertical distance falls to zero. The other spin's edge lies about 2.02 eV lower.", "A check of the slopes at some points suggests that the interpolation makes the holes about 13% too heavy.", "The remaining notes are on the crystal's structure and ground state.", "The magnetic order is undecided, since the lowest states are too close to rank with confidence."], "on_the_method": {"known_error": "We have no test on magnets or on bands as narrow as its holes', whose masses depend strongly on the functional and the U, and whose real carriers often hop as small polarons."}}, "run_times": {"this_property": ["r²SCAN+U single point with band energies, 6 runs (12 atoms, 196 k-points, spin-polarised): from 32 s (bands at 35 k-points) to 2.1 min (bands at 320 k-points) on 16 vCPUs (Intel Xeon), summing to 7.6 min.", "BoltzTraP2, band interpolation and Boltzmann transport (12 atoms, 9 bands, 504 irreducible k-points): 6 s on 4 vCPUs (Intel Xeon).", "Together these used 2.0 vCPU-hours."]}}